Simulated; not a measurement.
{"formula": "MnCr3(PO4)4", "space_group": "Pm", "property": "effective masses", "method": {"name": "r²SCAN+U without spin–orbit coupling or phonons, as the bare bands' conductivity masses, averaged over each edge's carriers at 300 K", "program": "The DFT code and BoltzTraP2 26.3.1"}, "notes": ["A carrier's mass is the harmonic mean over directions.", "The distance to the next band is the least at one k-point, among the states within 0.1 eV of the edge.", "A density-of-states mass is that of one band with both spins which would hold as many carriers.", "The moments are held in their order, which a real crystal may have lost at 300 K. Another order, even of nearly the same energy, can halve or double a heavy mass.", "Values are capped at 50 mₑ. A heavier mass is only rough, and the interpolation's noise can make it far too light.", "These masses can depend strongly on the U, and with the same U two codes differed by a quarter in one of our tests. Real carriers in such a crystal may hop as small polarons, which are left out.", "Coordinates of k are in the reciprocal axes of the conventional cell.", "The remaining notes are on the crystal's structure and ground state.", "In our tests on oxides, the gap in r²SCAN with a U missed measured ones by 0.5 eV on average, and was about as often too wide as too narrow.", "r²SCAN+U can choose the wrong magnetic order, or give one to a crystal that really has none."], "caution": "Some of these results are doubtful; see the notes after them.", "structure": {"cell": {"a": 4.717, "b": 5.695, "c": 9.705, "beta": 90.87}, "sites": [["Mn", "1a", 0.0296, 0, 0.001], ["Cr", "1a", 0.4015, 0, 0.507], ["Cr", "1b", 0.5106, 0.5, 0.0499], ["Cr", "1b", 0.9031, 0.5, 0.5462], ["P", "1a", 0.5692, 0, 0.1873], ["P", "1a", 0.8477, 0, 0.688], ["P", "1b", 0.0714, 0.5, 0.8657], ["P", "1b", 0.3364, 0.5, 0.3647], ["O", "1a", 0.1628, 0, 0.6656], ["O", "1a", 0.2474, 0, 0.1614], ["O", "1a", 0.6226, 0, 0.3414], ["O", "1a", 0.7897, 0, 0.8416], ["O", "1b", 0.1325, 0.5, 0.7135], ["O", "1b", 0.2687, 0.5, 0.2126], ["O", "1b", 0.6528, 0.5, 0.3894], ["O", "1b", 0.7576, 0.5, 0.8917], ["O", "2c", 0.2305, 0.2935, 0.9417], ["O", "2c", 0.1855, 0.2912, 0.4426], ["O", "2c", 0.7136, 0.212, 0.1153], ["O", "2c", 0.6912, 0.2087, 0.612]], "relaxed_in": "r²SCAN+U (U = 1.7 eV on Mn and 1 eV on Cr)", "starting_structure": "a calculated one from the Materials Project"}, "values": {"electron_mass_mₑ": 3.5, "electron_masses_by_direction_mₑ": {"along b": 1.3, "along a": 14, "along c": "over 50"}, "electron_density_of_states_mass_mₑ": 3.9, "effective_density_of_conduction_states_at_300_K_per_cm3": 1.9e+20, "conduction_bottom_at": "zone-boundary point k = (0.5, 0, 0)", "distance_to_the_next_conduction_band_of_its_spin_eV": 1.34, "distance_to_the_conduction_bottom_of_the_other_spin_eV": 1.25, "hole_mass_mₑ": 3.3, "hole_masses_by_direction_mₑ": {"along c": 2.1, "along b": 4.6, "along a": 4.8}, "hole_density_of_states_mass_mₑ": 2.3, "effective_density_of_valence_states_at_300_K_per_cm3": 8.5e+19, "valence_top_at": "Γ", "distance_to_the_next_valence_band_of_its_spin_eV": 0.11, "distance_to_the_valence_top_of_the_other_spin_eV": 0.09}, "ground_state": {"method": "r²SCAN+U", "program": "dft", "energy_above_hull_meV_per_atom": 28, "magnetic_order": "ferrimagnetic", "kind_of_order_is_decided_in_this_method": false}, "notes_on_the_results": {"notes": ["Electrons, whose edge lies at the zone-boundary point k = (0.5, 0, 0): 1.29 mₑ along b, 13.7 along a and 210 along c, with a harmonic mean of 3.52. Their density-of-states mass, that of one band with both spins which would hold as many carriers as all their valleys do, is 3.90 mₑ. At the edge's own wavevector, the next band of its spin lies 1.70 eV higher. Among the states within 0.1 eV of the edge, that vertical distance falls to about 1.34 eV. The other spin's edge lies about 1.25 eV higher.", "HSE06 puts the conduction bottom at zone-boundary point k = (0.5, 0, −0.5), so the electrons' masses may differ from these.", "The gap of these bands, 1.34 eV, is well under HSE06's, 2.89, but HSE06 can overstate the gaps of such compounds, so either may be the nearer.", "The remaining notes are on the crystal's structure and ground state.", "The magnetic order is undecided, since the lowest states are too close to rank with confidence."], "on_the_method": {"known_error": "We have no test on magnets or on bands as narrow as its electrons' and holes', whose masses depend strongly on the functional and the U, and whose real carriers often hop as small polarons."}}, "run_times": {"this_property": ["r²SCAN+U single point with band energies, 5 runs (24 atoms, 168 k-points, spin-polarised): from 46 s (bands at 57 k-points) to 2.3 min (bands at 320 k-points) on 16 vCPUs (AMD EPYC), summing to 8.8 min.", "BoltzTraP2, band interpolation and Boltzmann transport (24 atoms, 9 bands, 572 irreducible k-points): 6 s on 4 vCPUs (Intel Xeon).", "Together these used 2.4 vCPU-hours."]}}